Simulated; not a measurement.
{"formula": "KTl3Be2F8", "space_group": "P-3m1", "property": "orbital make-up of the electronic states", "method": {"name": "r²SCAN, with Löwdin's projections of the states", "program": "our DFT code", "known_error": "In our tests on 61 crystals, our DFT code and VASP agreed within 0.05 eV on a centre and 1 point on a share nine times in ten, but another choice of orbitals often changes a share by 10 to 60% of itself, and typically moves a centre by 0.1 eV, or by 0.3 for an early metal's d and 0.7 for a metal's p."}, "notes": ["Our DFT code projects the states on free atoms' orbitals, made orthogonal by Löwdin's method, and our own script averages over energy, so counts and shares are approximate.", "A shell's centre is the mean energy of the middle 80% of its filled states, over all its element's atoms, and its marks are the means around their 10% and 90% points. Its count includes its share of the bonds, so a formally empty shell has one too.", "What a shell has below the lowest energy that is counted, as in the 2s bands of N, O and F, is left out, so its count can be short.", "Energies are from the valence-band top, and states are counted down to −12 eV, or −17 for K 3p and Tl 6s. A shell may have gaps between its marks, so its centre is a mean and needn't be a level. Weight in a distant band can pull a mark far out, and the centre too.", "The shares of the highest filled and the lowest empty state are means over any states that are degenerate with them. Those within 0.3 eV can differ, since a flatter band nearby can outweigh that state.", "The rest of the states lies in shells that aren't named, such as most elements' outer s, or in no orbital, as between the atoms. Most metals' empty p shells aren't projected on, so their neighbours' counts and shares take in part of that weight.", "These states are calculated without spin–orbit coupling, which would split Tl 6p.", "The remaining notes are on the crystal's structure and ground state.", "Without spin–orbit coupling, the gap in r²SCAN of a halide of Tl or Pb is typically about 10% too narrow.", "With spin–orbit coupling a gap in r²SCAN is usually too narrow, so it needn't be nearer the real one than the gap without."], "structure": {"cell": {"a": 5.819, "c": 7.861}, "sites": [["K", "1a", 0, 0, 0], ["Tl", "1b", 0, 0, 0.5], ["Tl", "2d", "1/3", "2/3", 0.1976], ["Be", "2d", "1/3", "2/3", 0.706], ["F", "2d", "1/3", "2/3", 0.5096], ["F", "6i", 0.1883, 0.8117, 0.7748]], "relaxed_in": "r²SCAN", "starting_structure": "a calculated one, made by putting other elements into a structure from the Materials Project or the Crystallography Open Database and relaxing it with the learned potential PET-OMat"}, "values": {"filled_shells": {"K 3p": {"electrons_per_atom": 6.0, "centre_eV": -10.55, "lower_mark_eV": -10.6, "upper_mark_eV": -10.5}, "Tl 6s": {"electrons_per_atom": 1.8, "centre_eV": -1.57, "lower_mark_eV": -4.3, "upper_mark_eV": -0.1}, "Tl 6p": {"electrons_per_atom": 0.4, "centre_eV": -2.55, "lower_mark_eV": -4.5, "upper_mark_eV": -0.8}, "F 2p": {"electrons_per_atom": 5.6, "centre_eV": -2.41, "lower_mark_eV": -4.0, "upper_mark_eV": -1.2}}, "shares_within_0.3_eV_of_the_valence_band_top_percent": {"Tl 6s": 54, "F 2p": 42, "Tl 6p": 2, "the rest": 2}, "shares_within_0.3_eV_of_the_conduction_band_bottom_percent": {"Tl 6p": 82, "F 2p": 4, "Tl 6s": 1, "the rest": 14}, "shares_of_the_highest_filled_state_percent": {"Tl 6s": 51, "F 2p": 45, "Tl 6p": 2, "the rest": 2}, "shares_of_the_lowest_empty_state_percent": {"Tl 6p": 82, "F 2p": 3, "the rest": 15}}, "ground_state": {"method": "r²SCAN", "program": "our DFT code", "energy_above_hull_meV_per_atom": 14, "magnetic_order": "none"}, "notes_on_the_results": {"notes": ["The highest energy at which K 3p holds most of the states is −10.44 eV, and the next band begins 1.75 eV above that."]}, "run_times": {"this_property": ["Our DFT code, r²SCAN single point with density of states (14 atoms, 100 k-points, 847-point k-mesh for the density of states): 18 s on 16 vCPUs (Intel Xeon)."]}}